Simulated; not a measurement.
{"formula": "Nb3GaN", "space_group": "Cmcm", "property": "plasma frequency and Fermi velocity", "method": {"name": "r²SCAN", "program": "The DFT code and BoltzTraP2 26.3.1", "known_error": "In our tests on 28 metals, its plasma frequencies missed the measured ones by 13% in the median and were mostly too high, most of all in the magnets Fe and FeSn, at 1.7 and 2.6 times the measured."}, "notes": ["BoltzTraP2 interpolated the bands from 1680 irreducible k-points. The sums over the Fermi surface are at 300 K, without spin–orbit coupling. The plasma frequency is Drude's, unscreened. All electrons are taken to have one mean free path λ, which isn't calculated. Correlations that make electrons heavier are left out."], "structure": {"cell": {"a": 3.293, "b": 10.571, "c": 8.339}, "sites": [["Nb", "4c", 0, 0.0465, 0.25], ["Nb", "8f", 0, 0.367, 0.0506], ["Ga", "4c", 0, 0.7438, 0.25], ["N", "4a", 0, 0, 0]], "relaxed_in": "r²SCAN", "starting_structure": "a calculated one, made by putting other elements into a structure from the Materials Project or the Crystallography Open Database and relaxing it with the learned potential PET-OMat"}, "values": {"plasma_frequency_eV": 3.75, "rms_fermi_velocity_1e5_m_per_s": 4.19, "resistivity_times_mean_free_path_1e-16_ohm_m2": 15.9, "lowest_plasma_frequency_eV": 3.1, "highest_plasma_frequency_eV": 4.74, "resistivity_times_mean_free_path_along_best_axis_1e-16_ohm_m2": 10.5, "resistivity_times_mean_free_path_along_worst_axis_1e-16_ohm_m2": 21.9}, "ground_state": {"method": "r²SCAN", "program": "dft", "energy_above_hull_meV_per_atom": 8, "magnetic_order": "none"}, "notes_on_the_results": {"notes": ["The plasma frequency is 4.74 eV along c, 3.20 along b and 3.10 along a, with a root mean square of 3.75. On their own k-mesh, these sums have 0.45 states per eV and atom at the Fermi level.", "The resistivity times λ is 10.5 × 10⁻¹⁶ Ω m² along c, 21.0 along a and 21.9 along b, with a harmonic mean of 15.9."]}, "run_times": {"this_property": ["r²SCAN single point with band energies, 7 runs (10 atoms, 288 k-points): from 9 s (bands at 114 k-points) to 27 s (bands at 1,680 k-points) on 16 vCPUs (AMD EPYC), summing to 1.8 min.", "BoltzTraP2, band interpolation and Boltzmann transport, 4 runs (10 atoms, 7 bands): from 3 s (114 irreducible k-points) to 14 s (1,680 irreducible k-points) on 4 vCPUs (AMD EPYC), summing to 25 s.", "Together these used 30 vCPU-minutes."]}}